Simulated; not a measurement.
{"formula": "Sc2AgSn3", "space_group": "C2/c", "property": "Mössbauer parameters", "of": {"nucleus": "119Sn"}, "method": {"name": "r²SCAN", "program": "dft", "known_error": "In our tests its isomer shifts missed 27 measured ones by 0.12 mm/s on average, and its splittings were typically a quarter off, and too large for tin(II)."}, "notes": ["The parameters are for atoms at rest. Velocities are for the γ ray of 23.87 keV. The splitting has the sign of eQVzz, for the excited level's tabulated quadrupole moment Q of −132 mb (Stone, IAEA, INDC(NDS)-0833, 2021). A site's number counts its element's sites in the structure's order.", "The isomer shift is against CaSnO₃ or SnO₂, from the density at the nucleus by a straight line that is fitted to the measured shifts of 27 sites. How well it ranks similar crystals hasn't been tested.", "Spin–orbit coupling is left out, which can move the gradients at and beside Sn. In our tests it moved some heavy elements' by next to nothing, and Bi's in Bi₂Se₃ by over half.", "Where the asymmetry is near 1, the signs and Vzz's axis say little."], "structure": {"cell": {"a": 15.364, "b": 6.035, "c": 5.872, "beta": 100.21}, "sites": [["Sc", "8f", 0.1658, 0.134, 0.0856], ["Ag", "4e", 0, 0.4729, 0.25], ["Sn", "4e", 0, 0.9612, 0.25], ["Sn", "8f", 0.1633, 0.3667, 0.5756]], "relaxed_in": "r²SCAN", "starting_structure": "a calculated one from the Alexandria database"}, "values": {"sites": {"Sn1": {"isomer_shift_mm_per_s": 2.13, "quadrupole_splitting_mm_per_s": 2.1, "Vzz_1e21_V_per_m2": -24.3, "asymmetry": 0.52, "Vzz_axis": "at 90° to its shortest bond (to Ag)"}, "Sn2": {"isomer_shift_mm_per_s": 2.08, "quadrupole_splitting_mm_per_s": -1.7, "Vzz_1e21_V_per_m2": 18.3, "asymmetry": 0.89, "Vzz_axis": "at 80° to its shortest bond (to Ag)"}}, "mean_isomer_shift_mm_per_s": 2.1}, "ground_state": {"method": "r²SCAN", "program": "dft", "energy_above_hull_meV_per_atom": 104, "magnetic_order": "none"}, "notes_on_the_results": {"notes": ["By Löwdin's projections, Sn1's valence shell holds 1.49 s and 2.95 p electrons, of which the p orbital along the axis of Vzz holds 1.17 electrons, and the two across it 0.89 each on average; Sn2's valence shell holds 1.51 s and 3.02 p electrons, of which the p orbital along the axis of Vzz holds 0.86 electrons, and the two across it 1.08 each on average. These counts move charge from anions to cations, so they compare only between sites with like neighbours, and to about 0.03 electron. In our tests such counts followed large changes of a gradient, but not always those of about 10%. In a few test crystals an s electron was worth about +3.6 mm/s of shift, and a p electron −0.4."]}, "run_times": {"this_property": ["r²SCAN single point with electric field gradients, 2 runs (12 atoms): 21 s (405 k-points) and 48 s (720 k-points) on 16 vCPUs (Intel Xeon).", "r²SCAN single point (12 atoms, 405 k-points): 35 s on 16 vCPUs (Intel Xeon).", "Together these used 28 vCPU-minutes."]}}